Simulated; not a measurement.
{"material": "amorphous Si₂Tb₂O₇ on monolayer WSe₂", "family": "amorphous insulators on monolayer channels", "design": {"channel": "WSe2", "host": "Si", "guest": "Tb", "share": 0.5, "nitrogen": 0}, "what": "one periodic stack of amorphous Si₂Tb₂O₇ and monolayer WSe₂, with two interfaces", "formula": "Tb22W12H8O81Se24Si22", "method": "A stack is periodic, with one perfect trigonal prismatic sheet of 12 formula units between the two faces of a film of the insulator. The film was melted and quenched alone by the learned potential PET-MAD, with every mass set to 25 u, and four hydrogens on each face, which extra anions balance (two H₂O in an oxide). Restraints kept it within 21 Å, the anions apart, and each hydrogen on an anion near its face. That potential, with D3's dispersion, laid the sheet on the film and set the stack's height. Then r²SCAN+rVV10 relaxed its atoms for up to about eight steps at Γ, and r²SCAN at one other k-point lined up the sheet and the film's middle by the potentials at their atoms. The insulator's edges are medians over 6 cells of the glass alone, which PET-MAD quenched and r²SCAN relaxed. They are from PBE0 with 1/ε∞ of exact exchange, in one snapshot of PET-MAD's zero-point and 300 K vibrations. The sheet is cut from the 2H crystal, as r²SCAN+rVV10 relaxes that. Its edges are the free sheet's in HSE06, each moved as spin–orbit coupling moves r²SCAN's. The code is our DFT code, but for the crystal, the spin–orbit shifts and the glass's ε∞, which are VASP's.", "check_against_measurements": {"summary": "This method failed its check, against 20 barriers for holes by photoemission on MoS₂ and WS₂ of one or more layers. A change of insulator was 1.31 eV off (root mean square), where 0.5 was allowed and predicting no change gives 1.28. The values were 1.0 eV off, and the worst, one each of TiO₂ and ZnO, 2.5 eV. Three changes of channel on silica were 0.95 eV off, against 0.57. Six conduction edges by internal photoemission were from 0.4 eV too low to 1.4 eV too high. These figures are from before hydrogen was tethered to the anions in the melt. The channel's gap, which the barrier for electrons subtracts, is unchecked, as are the density, the permittivity and the bonds.", "properties": {}}, "known_limit": "Where our DFT code holds a lanthanide's 4f shell in the core, it uses pslibrary's PAW files with an added f projector. That projector was set by agreement with VASP, so a repeat in VASP isn't wholly independent.", "caveats": ["The barriers rest on the dipoles of the film's faces, which the potential and the assumed amount of hydrogen set, and the standard errors leave that out. The potential feels no long-range field, and nothing keeps a film unpolarised. So a stack's barriers are for the film's middle, between faces whose own can differ by 2 eV. An insulator that is grown on a sheet may meet it quite differently, and its screening of the sheet's gap isn't included.", "A stack has a gap if r²SCAN gives it over 0.3 eV at its one k-point. The others are averaged in, and the mean is unsound if they are the majority.", "The learned potential treated Tb as Y. DFT has Tb with its 4f shell in the core, so the edges leave out any 4f levels.", "By our own rule, a cell is partly crystallised if its cations' strongest Bragg peak is over half a perfect crystal's. Glassy ones have 0.15 to 0.4 of it, and some lie between.", "The hybrid's gaps of these glasses can miss those of real films by about 2 eV either way. Silica's is 9.9 eV against a measured 8.9 (Afanas'ev and Stesmans, 2000).", "The quick quench leaves defects in some films, such as molecules of water, or silicon with under four anions."], "against_photoemission": "This very pair wasn't compared. In the check's SiO₂ on multilayer WSe₂, the insulator's conduction edge over the channel's valence edge is 0.41 eV below one group's measured value. This design may miss by another amount.", "this_stack": {"electron_barrier_ev": 2.045, "hole_barrier_ev": 3.435, "r2scan_gap_at_one_k_point_ev": 2.287}, "mean_of_all_stacks": {"electron_barrier_ev": 2.011, "hole_barrier_ev": 3.469, "percent_with_a_gap": 100.0}, "partly_crystallised": false, "strongest_bragg_peak_of_the_cations": 0.206, "closest_pair_across_without_hydrogen": {"atoms": "Se–O", "angstrom": 2.99}, "hydrogens_on_no_anion": 0, "quench_ps": 14.1, "structure_from_learned_potential": {"lattice_angstrom": [[11.424, 0.0, 0.0], [-5.712, 9.894, 0.0], [0.0, 0.0, 26.831]], "sites_fractional": [["W", 0.1748, 0.6734, 0.0685], ["Se", 0.8421, 0.3401, 0.0065], ["Se", 0.842, 0.3408, 0.1306], ["W", 0.3414, 0.0069, 0.0686], ["Se", 0.0084, 0.673, 0.0062], ["Se", 0.0081, 0.6735, 0.1305], ["W", 0.175, 0.1737, 0.0686], ["Se", 0.8421, 0.8402, 0.0067], ["Se", 0.8426, 0.8397, 0.13], ["W", 0.3413, 0.5066, 0.0685], ["Se", 0.0081, 0.1733, 0.0066], ["Se", 0.0083, 0.1735, 0.1307], ["W", 0.5064, 0.839, 0.0688], ["Se", 0.1748, 0.5067, 0.0065], ["Se", 0.1751, 0.5072, 0.1307], ["W", 0.5077, 0.3397, 0.0685], ["Se", 0.1755, 0.0073, 0.0063], ["Se", 0.1745, 0.0067, 0.1306], ["W", 0.6752, 0.6737, 0.0685], ["Se", 0.3416, 0.3401, 0.0065], ["Se", 0.3415, 0.3405, 0.1305], ["W", 0.8431, 0.007, 0.0687], ["Se", 0.5085, 0.6738, 0.0066], ["Se", 0.5083, 0.6734, 0.1304], ["W", 0.6747, 0.1755, 0.0687], ["Se", 0.3414, 0.8402, 0.0066], ["Se", 0.3409, 0.8399, 0.1308], ["W", 0.8421, 0.5067, 0.0685], ["Se", 0.5081, 0.1735, 0.0064], ["Se", 0.5077, 0.1737, 0.1306], ["W", 0.0092, 0.8401, 0.0682], ["Se", 0.675, 0.5068, 0.0067], ["Se", 0.675, 0.5069, 0.1304], ["W", 0.0085, 0.3402, 0.0687], ["Se", 0.6743, 0.0075, 0.008], ["Se", 0.6747, 0.0073, 0.1299], ["Si", 0.2135, 0.2841, 0.4048], ["O", 0.2317, 0.981, 0.6988], ["Tb", 0.6501, 0.4892, 0.6607], ["Si", 0.8977, 0.9299, 0.5603], ["Si", 0.712, 0.284, 0.743], ["O", 0.0736, 0.173, 0.7553], ["O", 0.7365, 0.9155, 0.9048], ["O", 0.2164, 0.0234, 0.3545], ["O", 0.0069, 0.0561, 0.3242], ["O", 0.5393, 0.7198, 0.5306], ["O", 0.199, 0.6016, 0.4171], ["O", 0.9106, 0.1564, 0.6774], ["Tb", 0.6551, 0.4042, 0.4495], ["O", 0.3813, 0.8376, 0.4963], ["O", 0.1022, 0.3733, 0.5925], ["O", 0.4022, 0.0889, 0.5139], ["O", 0.8853, 0.045, 0.8237], ["Tb", 0.3874, 0.7812, 0.585], ["Tb", 0.941, 0.3597, 0.6488], ["O", 0.3902, 0.6172, 0.7193], ["O", 0.9743, 0.6108, 0.3722], ["Si", 0.8392, 0.5855, 0.3428], ["O", 0.0327, 0.7013, 0.7759], ["O", 0.9369, 0.4898, 0.8313], ["O", 0.0566, 0.0417, 0.5494], ["O", 0.7778, 0.4349, 0.3145], ["Tb", 0.4849, 0.4509, 0.3546], ["O", 0.3013, 0.97, 0.4307], ["O", 0.8563, 0.7932, 0.5278], ["Tb", 0.4963, 0.091, 0.3727], ["Si", 0.1103, 0.4632, 0.5448], ["Si", 0.0651, 0.2256, 0.6992], ["Si", 0.6411, 0.1002, 0.5971], ["O", 0.2758, 0.735, 0.7612], ["O", 0.6862, 0.8941, 0.3452], ["Tb", 0.1266, 0.9913, 0.6285], ["O", 0.7104, 0.8443, 0.2253], ["O", 0.8853, 0.9122, 0.6206], ["O", 0.772, 0.3425, 0.4052], ["O", 0.3932, 0.4609, 0.5336], ["O", 0.1074, 0.3845, 0.7033], ["O", 0.5522, 0.0534, 0.447], ["O", 0.8494, 0.6451, 0.6962], ["O", 0.6837, 0.1626, 0.3329], ["Si", 0.4645, 0.594, 0.6716], ["O", 0.8704, 0.585, 0.4708], ["Tb", 0.9963, 0.4337, 0.4246], ["O", 0.3379, 0.4288, 0.419], ["O", 0.047, 0.9441, 0.7979], ["Tb", 0.198, 0.7289, 0.3594], ["O", 0.2043, 0.1531, 0.4363], ["Tb", 0.2093, 0.8979, 0.7712], ["O", 0.8663, 0.9232, 0.7386], ["O", 0.3233, 0.183, 0.5929], ["O", 0.6042, 0.2817, 0.7024], ["Si", 0.3953, 0.7608, 0.7231], ["O", 0.5733, 0.983, 0.557], ["O", 0.7078, 0.356, 0.5237], ["O", 0.5715, 0.5094, 0.2794], ["O", 0.7185, 0.3782, 0.8925], ["O", 0.7094, 0.7879, 0.8223], ["Si", 0.3936, 0.1008, 0.5735], ["Si", 0.791, 0.3192, 0.3461], ["O", 0.249, 0.2649, 0.3457], ["O", 0.314, 0.9542, 0.6008], ["O", 0.2323, 0.1271, 0.2653], ["O", 0.936, 0.3261, 0.3478], ["Si", 0.8206, 0.3148, 0.5309], ["Si", 0.5318, 0.794, 0.367], ["O", 0.6871, 0.3247, 0.7983], ["Tb", 0.8342, 0.7401, 0.4453], ["O", 0.3925, 0.6046, 0.6214], ["Tb", 0.2919, 0.3606, 0.6057], ["O", 0.6939, 0.1325, 0.7497], ["Tb", 0.0738, 0.5383, 0.7512], ["O", 0.5014, 0.282, 0.3893], ["O", 0.5524, 0.8703, 0.7427], ["O", 0.1876, 0.6449, 0.2917], ["O", 0.0616, 0.2571, 0.4112], ["O", 0.8329, 0.4913, 0.6257], ["O", 0.8642, 0.3818, 0.7246], ["O", 0.0585, 0.5923, 0.6742], ["O", 0.0387, 0.889, 0.4285], ["O", 0.8173, 0.0018, 0.5383], ["O", 0.3862, 0.8266, 0.6708], ["Si", 0.9494, 0.6327, 0.6548], ["Tb", 0.8643, 0.0959, 0.3632], ["Si", 0.5749, 0.0002, 0.7768], ["O", 0.7166, 0.5699, 0.3834], ["Tb", 0.6418, 0.9253, 0.4857], ["Si", 0.4073, 0.9795, 0.4761], ["Tb", 0.8612, 0.732, 0.7716], ["O", 0.6285, 0.5722, 0.485], ["O", 0.6268, 0.6915, 0.6767], ["O", 0.4348, 0.8617, 0.3578], ["Si", 0.7389, 0.9356, 0.8453], ["O", 0.7584, 0.5748, 0.8263], ["Tb", 0.694, 0.741, 0.2902], ["O", 0.6384, 0.0397, 0.6507], ["Si", 0.1638, 0.1112, 0.3196], ["Si", 0.7721, 0.4452, 0.8377], ["O", 0.9616, 0.4582, 0.5458], ["Tb", 0.4423, 0.0512, 0.6807], ["Si", 0.1831, 0.0078, 0.4158], ["O", 0.5434, 0.1699, 0.602], ["O", 0.532, 0.7641, 0.4269], ["O", 0.8327, 0.0039, 0.4376], ["O", 0.4381, 0.4388, 0.6698], ["Tb", 0.3432, 0.6, 0.4707], ["O", 0.4985, 0.6533, 0.3386], ["Tb", 0.843, 0.598, 0.5502], ["O", 0.6345, 0.5566, 0.582], ["O", 0.0042, 0.7483, 0.6125], ["O", 0.8593, 0.7047, 0.3065], ["O", 0.7914, 0.2265, 0.5834], ["Si", 0.5513, 0.5803, 0.5357], ["O", 0.4404, 0.0117, 0.77], ["O", 0.1233, 0.3976, 0.4932], ["O", 0.1516, 0.1905, 0.6602], ["Tb", 0.9911, 0.1486, 0.4886], ["O", 0.6247, 0.9758, 0.8306], ["O", 0.8564, 0.2454, 0.4866], ["O", 0.2282, 0.6164, 0.5436], ["Si", 0.9746, 0.0275, 0.7794], ["Tb", 0.7529, 0.9316, 0.6757], ["H", 0.1226, 0.5603, 0.2772], ["H", 0.6224, 0.4706, 0.2657], ["H", 0.7061, 0.9211, 0.2136], ["H", 0.1783, 0.0755, 0.2375], ["H", 0.9812, 0.5886, 0.8252], ["H", 0.709, 0.965, 0.9264], ["H", 0.7194, 0.4373, 0.9183], ["H", 0.6698, 0.7128, 0.8453]]}, "structure_after_r2scan": {"lattice_angstrom": [[11.424, 0.0, 0.0], [-5.712, 9.894, 0.0], [0.0, 0.0, 26.831]], "sites_fractional": [["W", 0.2086, 0.6959, 0.0798], ["Se", 0.8754, 0.363, 0.0173], ["Se", 0.8753, 0.3625, 0.1421], ["W", 0.3762, 0.0289, 0.0798], ["Se", 0.0419, 0.695, 0.0173], ["Se", 0.0419, 0.6957, 0.1421], ["W", 0.2084, 0.1963, 0.0797], ["Se", 0.8749, 0.862, 0.0171], ["Se", 0.8763, 0.8623, 0.142], ["W", 0.3755, 0.5288, 0.0797], ["Se", 0.0418, 0.1956, 0.0174], ["Se", 0.0417, 0.1955, 0.1421], ["W", 0.5408, 0.8611, 0.0799], ["Se", 0.2085, 0.5289, 0.0176], ["Se", 0.2085, 0.5288, 0.1419], ["W", 0.5409, 0.3617, 0.0798], ["Se", 0.2089, 0.029, 0.0176], ["Se", 0.2078, 0.028, 0.1412], ["W", 0.7088, 0.6967, 0.0799], ["Se", 0.3751, 0.3622, 0.0174], ["Se", 0.3747, 0.3623, 0.1422], ["W", 0.8762, 0.0285, 0.0798], ["Se", 0.5419, 0.6956, 0.0174], ["Se", 0.5414, 0.695, 0.1422], ["W", 0.7083, 0.1975, 0.0795], ["Se", 0.3752, 0.8621, 0.0175], ["Se", 0.3751, 0.862, 0.1423], ["W", 0.8758, 0.5292, 0.0798], ["Se", 0.5413, 0.196, 0.0172], ["Se", 0.5418, 0.1959, 0.1422], ["W", 0.0408, 0.861, 0.0793], ["Se", 0.7084, 0.5291, 0.0178], ["Se", 0.7085, 0.5292, 0.1419], ["W", 0.0414, 0.3619, 0.0797], ["Se", 0.7083, 0.0295, 0.0183], ["Se", 0.7089, 0.0304, 0.1411], ["Si", 0.2002, 0.2738, 0.4011], ["O", 0.2222, 0.9697, 0.6965], ["Tb", 0.6404, 0.4778, 0.6568], ["Si", 0.8897, 0.9234, 0.5573], ["Si", 0.703, 0.2729, 0.7403], ["O", 0.0615, 0.1641, 0.7524], ["O", 0.7312, 0.9195, 0.9059], ["O", 0.2177, 0.0223, 0.3518], ["O", 0.9979, 0.0371, 0.3236], ["O", 0.5308, 0.715, 0.5299], ["O", 0.1863, 0.5951, 0.4137], ["O", 0.9006, 0.1467, 0.6739], ["Tb", 0.6435, 0.3999, 0.4442], ["O", 0.3707, 0.8284, 0.4927], ["O", 0.0887, 0.3622, 0.5876], ["O", 0.3935, 0.0807, 0.5114], ["O", 0.8788, 0.0405, 0.823], ["Tb", 0.3807, 0.7721, 0.5815], ["Tb", 0.9303, 0.3501, 0.6449], ["O", 0.3797, 0.6063, 0.7174], ["O", 0.9571, 0.5871, 0.3684], ["Si", 0.8275, 0.5712, 0.3376], ["O", 0.0221, 0.6932, 0.7717], ["O", 0.93, 0.4832, 0.8266], ["O", 0.0489, 0.0345, 0.5462], ["O", 0.7621, 0.4204, 0.3099], ["Tb", 0.4697, 0.4408, 0.3479], ["O", 0.2941, 0.9646, 0.4287], ["O", 0.8482, 0.7898, 0.5228], ["Tb", 0.4866, 0.0833, 0.3682], ["Si", 0.0991, 0.454, 0.5401], ["Si", 0.0548, 0.2154, 0.6959], ["Si", 0.6325, 0.0941, 0.5926], ["O", 0.2661, 0.7271, 0.7585], ["O", 0.6738, 0.8839, 0.3453], ["Tb", 0.1187, 0.9811, 0.6256], ["O", 0.7286, 0.8741, 0.2322], ["O", 0.8771, 0.9019, 0.6174], ["O", 0.7547, 0.3261, 0.4], ["O", 0.3833, 0.4543, 0.5305], ["O", 0.0994, 0.3752, 0.6984], ["O", 0.5447, 0.0457, 0.4438], ["O", 0.8408, 0.6366, 0.6915], ["O", 0.6706, 0.149, 0.3267], ["Si", 0.4543, 0.5828, 0.6698], ["O", 0.8569, 0.5812, 0.4649], ["Tb", 0.9842, 0.4211, 0.4188], ["O", 0.3251, 0.4179, 0.4154], ["O", 0.0345, 0.9348, 0.7948], ["Tb", 0.1757, 0.7481, 0.3684], ["O", 0.1849, 0.1389, 0.4331], ["Tb", 0.2004, 0.8912, 0.7699], ["O", 0.8513, 0.9158, 0.7371], ["O", 0.3139, 0.1744, 0.59], ["O", 0.5959, 0.2716, 0.6997], ["Si", 0.3862, 0.751, 0.7211], ["O", 0.5632, 0.9788, 0.5519], ["O", 0.6975, 0.3484, 0.518], ["O", 0.5615, 0.5086, 0.2734], ["O", 0.7154, 0.3688, 0.8893], ["O", 0.7071, 0.7843, 0.8252], ["Si", 0.3863, 0.0942, 0.5709], ["Si", 0.777, 0.3048, 0.3408], ["O", 0.2346, 0.2546, 0.3423], ["O", 0.3091, 0.948, 0.5987], ["O", 0.2255, 0.1276, 0.2622], ["O", 0.9222, 0.312, 0.3431], ["Si", 0.8095, 0.3062, 0.5253], ["Si", 0.5173, 0.7834, 0.3654], ["O", 0.6783, 0.3108, 0.796], ["Tb", 0.8211, 0.7402, 0.4395], ["O", 0.3837, 0.5952, 0.6195], ["Tb", 0.2807, 0.3521, 0.6029], ["O", 0.684, 0.1204, 0.7456], ["Tb", 0.0659, 0.5289, 0.7479], ["O", 0.4886, 0.2748, 0.3846], ["O", 0.5426, 0.8589, 0.7413], ["O", 0.174, 0.7558, 0.2913], ["O", 0.0489, 0.2479, 0.4073], ["O", 0.8255, 0.4829, 0.6209], ["O", 0.855, 0.3712, 0.7217], ["O", 0.0481, 0.5821, 0.6705], ["O", 0.0372, 0.8635, 0.4182], ["O", 0.8094, 0.9971, 0.5367], ["O", 0.3805, 0.8169, 0.6684], ["Si", 0.9408, 0.6241, 0.6501], ["Tb", 0.8556, 0.0841, 0.3595], ["Si", 0.5669, 0.9903, 0.7748], ["O", 0.7057, 0.5644, 0.3767], ["Tb", 0.6352, 0.9174, 0.4824], ["Si", 0.4015, 0.9729, 0.4736], ["Tb", 0.8489, 0.7225, 0.7677], ["O", 0.6184, 0.5695, 0.4812], ["O", 0.617, 0.6793, 0.6751], ["O", 0.4206, 0.8508, 0.3589], ["Si", 0.7333, 0.9325, 0.8461], ["O", 0.7483, 0.5622, 0.8216], ["Tb", 0.6919, 0.7368, 0.2901], ["O", 0.6297, 0.0311, 0.6457], ["Si", 0.1559, 0.1007, 0.3163], ["Si", 0.7647, 0.4346, 0.8342], ["O", 0.9513, 0.4506, 0.5388], ["Tb", 0.4351, 0.0408, 0.6784], ["Si", 0.1753, 0.9995, 0.412], ["O", 0.5365, 0.1656, 0.5989], ["O", 0.5226, 0.7518, 0.4249], ["O", 0.8315, 0.9853, 0.4351], ["O", 0.4271, 0.4276, 0.6672], ["Tb", 0.3313, 0.5915, 0.4664], ["O", 0.4857, 0.6456, 0.3353], ["Tb", 0.8329, 0.5921, 0.5446], ["O", 0.6252, 0.549, 0.5782], ["O", 0.9977, 0.7409, 0.6083], ["O", 0.8561, 0.6922, 0.3006], ["O", 0.7819, 0.2205, 0.5784], ["Si", 0.5412, 0.5741, 0.5325], ["O", 0.4327, 0.0023, 0.7681], ["O", 0.1133, 0.388, 0.4888], ["O", 0.1408, 0.1788, 0.6573], ["Tb", 0.9848, 0.1423, 0.4863], ["O", 0.6183, 0.9693, 0.8286], ["O", 0.8437, 0.2325, 0.4819], ["O", 0.2188, 0.6065, 0.5403], ["Si", 0.9624, 0.0194, 0.7774], ["Tb", 0.7421, 0.9219, 0.6721], ["H", 0.0907, 0.7212, 0.2733], ["H", 0.6067, 0.4676, 0.2566], ["H", 0.6852, 0.9273, 0.2293], ["H", 0.1902, 0.0622, 0.2356], ["H", 0.9716, 0.5816, 0.8198], ["H", 0.7155, 0.9782, 0.9272], ["H", 0.7614, 0.425, 0.9176], ["H", 0.6662, 0.7078, 0.8475]]}, "definitions": "The barrier for holes is the channel's valence edge less the insulator's, and that for electrons is the insulator's conduction edge less the channel's. By our own rule, the glass's valence edge passes over one filled level for every 20 anions, which in oxides usually puts it 0.2 to 0.7 eV under the highest, and with nitrogen can put it further. Its conduction edge passes over up to as many empty levels that are spread over fewer than ten atoms.", "run_times": ["r²SCAN and HSE06 on the channel in our DFT code, 2 runs (3 to 12 atoms): 24 to 45 s each on 16 vCPUs (AMD EPYC, Intel Xeon).", "melt, quench and vibrations of the glass with PET-MAD, 6 runs (110 atoms): 1,655 to 3,302 s each on 4 vCPUs (AMD EPYC).", "r²SCAN relaxation of the glass in our DFT code, 6 runs (110 atoms): 213 to 869 s each on 16 vCPUs (AMD EPYC, Intel Xeon).", "levels of the glass in our DFT code, once with HSE06 and twice with dielectric-dependent PBE0, 6 runs (110 atoms): 219 to 631 s each on 16 vCPUs (AMD EPYC, Intel Xeon).", "melt and quench of the film with PET-MAD, 16 runs (133 atoms): 853 to 1,870 s each on 4 vCPUs (AMD EPYC, Intel Xeon).", "relaxation of the sheet on the film with PET-MAD and D3, 16 runs (169 atoms): 360 to 782 s each on 4 vCPUs (AMD EPYC).", "r²SCAN+rVV10 relaxation of the stack in our DFT code, 16 runs (169 atoms): 88 to 264 s each on 16 vCPUs (AMD EPYC, Intel Xeon)."]}